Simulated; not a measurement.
{"formula": "La2Pt4As3P", "space_group": "P-4m2", "property": "plasma frequency and Fermi velocity", "method": {"name": "r²SCAN", "program": "The DFT code and BoltzTraP2 26.3.1", "known_error": "In our tests on 28 metals, its plasma frequencies missed the measured ones by 13% in the median and were mostly too high, most of all in the magnets Fe and FeSn, at 1.7 and 2.6 times the measured."}, "notes": ["BoltzTraP2 interpolated the bands from 1680 irreducible k-points. The sums over the Fermi surface are at 300 K, without spin–orbit coupling. The plasma frequency is Drude's, unscreened. All electrons are taken to have one mean free path λ, which isn't calculated. Correlations that make electrons heavier are left out."], "values": {"plasma_frequency_eV": 3.79, "rms_fermi_velocity_1e5_m_per_s": 6.45, "resistivity_times_mean_free_path_1e-16_ohm_m2": 23.0, "lowest_plasma_frequency_eV": 2.69, "highest_plasma_frequency_eV": 4.24, "resistivity_times_mean_free_path_along_best_axis_1e-16_ohm_m2": 18.2, "resistivity_times_mean_free_path_along_worst_axis_1e-16_ohm_m2": 49.1}, "structure": {"cell": {"a": 4.473, "c": 9.69}, "sites": [["La", "2g", 0, 0.5, 0.2519], ["Pt", "1a", 0, 0, 0], ["Pt", "1b", 0.5, 0.5, 0], ["Pt", "2g", 0, 0.5, 0.6086], ["As", "1c", 0.5, 0.5, 0.5], ["As", "2g", 0, 0.5, 0.8676], ["P", "1d", 0, 0, 0.5]], "relaxed_in": "r²SCAN", "starting_structure": "a calculated one from the Alexandria database"}, "ground_state": {"method": "r²SCAN", "program": "dft", "energy_above_hull_meV_per_atom": 91, "magnetic_order": "none"}, "notes_on_the_results": {"notes": ["The plasma frequency is 4.24 eV in the ab plane and 2.69 along c, with a root mean square of 3.79. On their own k-mesh, these sums have 0.26 states per eV and atom at the Fermi level.", "The resistivity times λ is 18.2 × 10⁻¹⁶ Ω m² in the ab plane and 49.1 along c, with a harmonic mean of 23.0."]}, "run_times": {"this_property": ["r²SCAN single point with band energies (10 atoms, 256 k-points, bands at 50 k-points): 23 s on 4 vCPUs (AMD EPYC).", "r²SCAN single point with band energies, 9 runs (10 atoms, 256 k-points): from 15 s (bands at 126 k-points) to 37 s (bands at 840 k-points) on 16 vCPUs, summing to 4.1 min.", "BoltzTraP2, band interpolation and Boltzmann transport, 5 runs (10 atoms): from 4 s (6 bands, 50 irreducible k-points) to 23 s (6 bands, 1,680 irreducible k-points) on 4 vCPUs (AMD EPYC), summing to 43 s.", "Together these used 70 vCPU-minutes."]}}